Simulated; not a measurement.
{"formula": "SrMg2As2", "space_group": "P-3m1", "property": "point defect", "of": {"defect": "Li on Mg's site"}, "method": {"name": "r²SCAN+rVV10 supercell at one k-point, searched from several starting structures in PBEsol, corrected for its size, and set against HSE06's band edges", "program": "VASP 6.6.1, with our DFT code for the band edges and the permittivity, and pydefect 0.10.1 for the correction", "known_error": "Twenty-four acceptors' levels were 0.26 eV from measured ones on average, and mostly too deep; formation energies were 0.5 eV off for Schottky and Frenkel pairs, nearly all in halides, and a like calculation of neutral oxygen vacancies was 0.8 eV off."}, "notes": ["Charges from +1 to −1 were calculated, in a supercell of 50 atoms whose images lie 10.6 Å apart. There, at one mean-value k-point, away from Γ, VASP relaxed nine defect structures with PBEsol, and then, with r²SCAN+rVV10, the best at each charge that the defect held. A relaxation stops, often at its first step in the second functional, once it is predicted to gain under 4 meV more in the first or 8 meV in the second, and that gain is counted. One that runs out of steps may have up to 50 meV left. The size correction (after Kumagai and Oba) uses a static permittivity of 12.4 to 14.2 by axis.", "Only the nearest neighbours are listed, so longer bonds may be left out.", "The remaining notes are on the crystal's structure and ground state.", "The gap in r²SCAN+rVV10 is typically 20 to 30% too narrow, by our tests."], "caution": "Some of these results are doubtful; see the notes after them.", "structure": {"cell": {"a": 4.401, "c": 7.385}, "sites": [["Sr", "1a", 0, 0, 0], ["Mg", "2d", "1/3", "2/3", 0.3715], ["As", "2d", "1/3", "2/3", 0.738]], "relaxed_in": "r²SCAN+rVV10", "starting_structure": "a calculated one from the Materials Project"}, "values": {"host_band_gap_eV": 1.95, "stable_charges": [0, -1], "transition_levels": [{"charges": "0/-1", "above_valence_band_eV": 0.05, "below_conduction_band_eV": 1.9, "kind": "shallow acceptor"}], "formation_energy_with_fermi_level_at_valence_band_top_eV": {"0": 0.88, "-1": 0.93}, "formation_energy_with_fermi_level_in_mid_gap_eV": -0.05, "growth_for_these_energies": {"favours_the_defect": "most", "chemical_potentials_from_elements_at_0_K_eV": {"Li": -1.0, "Mg": -1.4}, "in_equilibrium_with": ["solid Li₂SrAs₂ from Alexandria"]}}, "ground_state": {"method": "r²SCAN+rVV10", "program": "our DFT code", "energy_above_hull_meV_per_atom": 0, "magnetic_order": "none"}, "notes_on_the_results": {"notes": ["Aligned by the mean electrostatic potential, HSE06's valence-band top lies 0.21 eV below r²SCAN+rVV10's, and its conduction-band bottom 0.06 eV above r²SCAN+rVV10's, whose gap is 1.68 eV with the supercell's settings. Unless it is said below, a deep level stays put while those edges move, so its depth changes by that edge's shift.", "The level (0/−1) is shallow: no deeper state of its hole was found by a search that began in PBEsol, and a hydrogen-like model with a calculated band mass of 0.62 free-electron masses binds it by roughly 0.05 eV.", "At a charge of −1, it has 4 As at 2.67 to 2.77 Å and 3 Mg at 3.09 Å, where Mg had 4 As at 2.67 to 2.71 Å and 3 Mg at 3.17 Å.", "With the Fermi level at the valence-band top, the formation energy is 2.23 eV at a charge of +1. By these runs that charge is never stable, and in a larger cell the defect may not keep it.", "With the Fermi level less than 1.02 eV below the conduction-band bottom its energy is below zero, so it would form until it had pushed the Fermi level back."]}, "run_times": {"this_property": ["Our DFT code, r²SCAN single point, 2 runs (5 atoms): 6 s (75 k-points) and 7 s (375 k-points) on 4 vCPUs (AMD EPYC).", "Our DFT code, r²SCAN single point with band energies, 2 runs (5 atoms, 75 k-points): 7 s (bands at 25 k-points) and 9 s (bands at 69 k-points) on 4 vCPUs (AMD EPYC).", "Our DFT code, HSE06 single point with band energies (5 atoms, 75 k-points, bands at 4 k-points): 20 s on 16 vCPUs (AMD EPYC).", "Our DFT code, r²SCAN single point with band energies (5 atoms, 196 k-points, bands at 4 k-points): 6 s on 4 vCPUs (AMD EPYC).", "Our DFT code, r²SCAN DFPT Γ-point phonons, permittivity and Born charges with their ground state (5 atoms, 144 k-points, 320-point k-mesh for the density and further k-points of its own for the field's response): 20 s on 16 vCPUs (AMD EPYC).", "pydefect, finite-size charge corrections, 9 runs: 2 to 3 s each on 4 vCPUs (AMD EPYC), summing to 20 s.", "Its runs, timed or not, include those on the perfect crystal, and any on an element, but not those behind its hull of competing phases."]}}